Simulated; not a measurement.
{"formula": "La2CuIn2", "space_group": "C2/m", "property": "electric field gradients and quadrupole couplings", "method": {"name": "r²SCAN", "program": "dft", "known_error": "In our tests on 74 crystals, 83 quadrupole couplings of various elements lay typically 10% from the measured ones, and within 25% four times in five, though small ones can be far off."}, "notes": ["The gradients are for atoms at rest. Vzz is the tensor's principal value of largest size. A coupling is the size of eQVzz/h, for the isotope's tabulated quadrupole moment Q (Stone, IAEA, INDC(NDS)-0833, 2021). A site's number counts its element's sites in the structure's order.", "Spin–orbit coupling is left out, which can move the gradients at and beside In. In our tests it moved some heavy elements' by next to nothing, and Bi's in Bi₂Se₃ by over half."], "structure": {"cell": {"a": 11.27, "b": 4.77, "c": 11.672, "beta": 118.19}, "sites": [["La", "4i", 0.02, 0, 0.3371], ["La", "4i", 0.1865, 0, 0.1108], ["Cu", "4i", 0.2746, 0, 0.6528], ["In", "4i", 0.3498, 0, 0.4373], ["In", "4i", 0.4844, 0, 0.121]], "relaxed_in": "r²SCAN", "starting_structure": "a calculated one from the Alexandria database"}, "values": {"sites": {"La1": {"Vzz_1e21_V_per_m2": 7.96, "asymmetry": 0.26, "isotope": "139La", "quadrupole_coupling_size_MHz": 39.7, "highest_NQR_line_MHz": 8.44}, "La2": {"Vzz_1e21_V_per_m2": -5.72, "asymmetry": 0.68, "isotope": "139La", "quadrupole_coupling_size_MHz": 28.5, "highest_NQR_line_MHz": 5.8}, "Cu": {"Vzz_1e21_V_per_m2": 2.67, "asymmetry": 0.28, "Vzz_axis": "at 83° to its shortest bond (to In)", "isotope": "63Cu", "quadrupole_coupling_size_MHz": 14.2, "highest_NQR_line_MHz": 7.2}, "In1": {"Vzz_1e21_V_per_m2": 7.79, "asymmetry": 0.41, "isotope": "115In", "quadrupole_coupling_size_MHz": 145, "highest_NQR_line_MHz": 23.9}, "In2": {"Vzz_1e21_V_per_m2": 7.05, "asymmetry": 0.56, "isotope": "115In", "quadrupole_coupling_size_MHz": 132, "highest_NQR_line_MHz": 21.4}}}, "ground_state": {"method": "r²SCAN", "program": "dft", "energy_above_hull_meV_per_atom": 47, "magnetic_order": "none"}, "notes_on_the_results": {"notes": ["By Löwdin's projections, Cu's d orbitals hold 9.72 electrons, and dxy + dx²−y² − (dxz + dyz)/2 − dz² is −0.01, with z along the axis of Vzz. These counts move charge from anions to cations, so they compare only between sites with like neighbours, and to about 0.03 electron. A positive imbalance makes Vzz more positive, but uneven p orbitals, which aren't counted, often outweigh it.", "At La1, La2, In1 and In2, a coarser mesh of k-points may change the gradient by up to a quarter, or by 0.04 × 10²¹ V/m² where it is small."]}, "run_times": {"this_property": ["r²SCAN single point with electric field gradients, 2 runs (10 atoms): 31 s (800 k-points) and 58 s (1,512 k-points) on 16 vCPUs (AMD EPYC).", "r²SCAN single point (10 atoms, 450 k-points): 24 s on 16 vCPUs (AMD EPYC).", "Together these used 30 vCPU-minutes."]}}